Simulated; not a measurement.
{"formula": "Lu3AlO6", "space_group": "Cmc2_1", "property": "point defect", "of": {"defect": "O vacancy", "site": ["O", "8b", 0.1609, 0.0178, 0.2749]}, "method": {"name": "r²SCAN supercell at one k-point, searched from several starting structures in PBEsol, corrected for its size, and set against HSE06's band edges", "program": "VASP 6.6.1, with our DFT code for the band edges and the permittivity, and pydefect 0.10.1 for the correction", "known_error": "Seven anion vacancies' levels were 0.6 eV from measured ones on average; formation energies were 0.5 eV off for Schottky and Frenkel pairs, nearly all in halides, and a like calculation of neutral oxygen vacancies was 0.8 eV off."}, "notes": ["The remaining notes are on the crystal's structure and ground state.", "The gap in r²SCAN is typically 20 to 30% too narrow, by our tests."], "caution": "Some of these results are doubtful; see the notes after them.", "structure": {"cell": {"a": 8.642, "b": 10.806, "c": 5.269}, "sites": [["Lu", "4a", 0, 0.1023, 0], ["Lu", "8b", 0.192, 0.3947, 0.0486], ["Al", "4a", 0, 0.3049, 0.5818], ["O", "4a", 0, 0.2852, 0.2499], ["O", "4a", 0, 0.4572, 0.7091], ["O", "8b", 0.1553, 0.2367, 0.7508], ["O", "8b", 0.1609, 0.0178, 0.2749]], "relaxed_in": "r²SCAN", "starting_structure": "a calculated one from the Materials Project"}, "values": {"host_band_gap_eV": 5.79, "stable_charges": [2, 1, 0], "further_charges_may_be_stable": true, "transition_levels": [{"charges": "+2/+1", "above_valence_band_eV": 3.3, "below_conduction_band_eV": 2.49}, {"charges": "+1/0", "above_valence_band_eV": 4.15, "below_conduction_band_eV": 1.64}], "formation_energy_with_fermi_level_at_valence_band_top_eV": {"+2": -6.02, "+1": -2.72, "0": 1.43}, "formation_energy_with_fermi_level_in_mid_gap_eV": -0.23, "growth_for_these_energies": {"favours_the_defect": "most", "chemical_potentials_from_elements_at_0_K_eV": {"O": -5.53}, "in_equilibrium_with": ["the phases into which the crystal would decompose, in its place", "solid Lu₂O₃ from the Materials Project", "solid Lu₃Al₅O₁₂ from the Materials Project", "solid LuAl₃ from the Materials Project"]}, "opposite_growth": {"chemical_potentials_from_elements_at_0_K_eV": {"O": -1.1}, "in_equilibrium_with": ["the phases into which the crystal would decompose, in its place", "O₂ gas at 1000 K and 1 bar"], "adds_to_formation_energy_eV": 4.43}, "unpaired_electrons": {"+2": 0, "+1": 1, "0": 0}, "capture_of_a_carrier": {"charge_before": 1, "captures": "hole", "zero_phonon_line_eV": 3.3, "relaxation_energy_eV": 1.17, "mean_phonon_energy_meV": 46, "huang_rhys_factor": 25.5, "classical_barrier_to_nonradiative_capture_eV": 0.98, "emission_peak_if_radiative_eV": 2.14, "emission_width_at_300_K_eV": 0.65}}, "ground_state": {"method": "r²SCAN", "program": "our DFT code", "energy_above_hull_meV_per_atom": 30, "magnetic_order": "none"}, "notes_on_the_results": {"notes": ["Charges from +2 to 0 were calculated, in a supercell of 80 atoms whose images lie 10.1 Å apart. There, at one mean-value k-point, away from Γ, VASP relaxed eight defect structures with PBEsol, and then, with r²SCAN, the best at each charge that the defect held. A relaxation stops, often at its first step in the second functional, once it is predicted to gain under 4 meV more in the first or 8 meV in the second, and that gain is counted. One that runs out of steps may have up to 50 meV left. The size correction (after Kumagai and Oba) uses a static permittivity of 12.8 to 13.6 by axis. Of three sites it is on the one that is lowest at a charge of +2, by 0.83 and 1.10 eV in PBEsol. Its other charges were started only there, and on another site its levels may differ. Of the four sites that O has, only three were calculated.", "Aligned by the mean electrostatic potential, HSE06's valence-band top lies 0.89 eV below r²SCAN's, and its conduction-band bottom 0.22 eV above r²SCAN's, whose gap is 4.67 eV with the supercell's settings. Unless it is said below, a deep level stays put while those edges move, so its depth changes by that edge's shift.", "At a charge of +2, its 4 nearest Lu (at first 2.14 to 2.24 Å away) move about 0.2 Å outwards. At a charge of +1, with one unpaired electron and 65% of the atoms' spin on four Lu, its 4 nearest Lu (at first 2.14 to 2.24 Å away) move about 0.1 Å outwards. At a charge of 0, its 4 nearest Lu (at first 2.14 to 2.24 Å away) move by under 0.05 Å on average.", "These energies put the crystal 30 meV per atom above its competing phases of other formulas, which is within the functional's error, so it is taken as level with them, which narrows the chemical potentials' range or fixes them.", "At a charge of +1 the defect can capture a hole from the valence-band top, which frees 3.30 eV. The atoms then move, by 3.5 amu^½ Å in mass-weighted distance, and give 1.17 eV to phonons, so the emission peaks at 2.14 eV. Of that relaxation, 0.37 eV is the correction for the cell's size, mostly for the ions' polarisation beyond it. The motion and its forces are only those within the cell. By the forces that set off that motion, the phonons' mean energy is 46 meV, and so the Huang–Rhys factor is 25. That makes the band 0.54 eV wide at half its height in the cold, and 0.65 eV at 300 K. The two states' parabolas cross 0.98 eV up, which is the classical barrier to capture without light. Any error in HSE06's gap passes into these energies. Stiff modes rule the phonons' mean energy, so the Huang–Rhys factor is a lower bound. In our tests in GaN, this method's emission peaks were 0.15 to 0.9 eV too low.", "No run was made at a negative charge, since the search stops where PBEsol shows no level of the defect's own for more electrons, so such a state isn't ruled out.", "O₂ is taken as no richer than at 1000 K and 1 bar, and all else is at 0 K. With the Fermi level less than 3.01 eV above the valence-band top its energy is below zero, so it would form until it had pushed the Fermi level back.", "HSE06 often makes so wide a gap too narrow, by a few tenths of an eV or, in the widest, by over 2 eV, so levels may lie further from one edge or both than is given, and one just inside the true gap may be missed. The edges' error also passes into the formation energies of charged states, and of those with a shallow or localised carrier."]}, "run_times": {"this_property": ["Our DFT code, r²SCAN single point (20 atoms, 48 k-points): 12 s on 4 vCPUs (AMD EPYC).", "Our DFT code, HSE06 single point with band energies (20 atoms, 36 k-points, bands at 1 k-point): 77 s on 16 vCPUs (AMD EPYC).", "Our DFT code, r²SCAN single point with band energies (20 atoms, 90 k-points, bands at 4 k-points): 28 s on 4 vCPUs (AMD EPYC).", "Our DFT code, r²SCAN DFPT Γ-point phonons, permittivity and Born charges with their ground state (20 atoms, 48 k-points, further k-points of its own for the field's response): 64 s on 16 vCPUs (AMD EPYC).", "pydefect, finite-size charge corrections, 10 runs: 2 to 3 s each on 4 vCPUs (AMD EPYC), summing to 24 s.", "Its runs, timed or not, include those on the perfect crystal, and any on an element, but not those behind its hull of competing phases."]}}